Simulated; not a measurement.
{"formula": "Tl2HfSi3O9", "space_group": "P6_3/m", "property": "electric field gradients and quadrupole couplings", "method": {"name": "r²SCAN", "program": "dft", "known_error": "In our tests on 74 crystals, 83 quadrupole couplings of various elements lay typically 10% from the measured ones, and within 25% four times in five, though small ones can be far off."}, "notes": ["The gradients are for atoms at rest. Vzz is the tensor's principal value of largest size. A coupling is the size of eQVzz/h, for the isotope's tabulated quadrupole moment Q (Stone, IAEA, INDC(NDS)-0833, 2021). A site's number counts its element's sites in the structure's order.", "Spin–orbit coupling is left out, which can move the gradients at and beside Tl and Hf. In our tests it moved some heavy elements' by next to nothing, and Bi's in Bi₂Se₃ by over half.", "We haven't compared a gradient at Tl with measurement, so the known error doesn't cover it.", "The remaining notes are on the crystal's structure and ground state.", "The gap in r²SCAN is typically 20 to 30% too narrow, by our tests.", "With spin–orbit coupling a gap in r²SCAN is usually too narrow, so it needn't be nearer the real one than the gap without."], "caution": "Some of these results are doubtful; see the notes after them.", "structure": {"cell": {"a": 7.011, "c": 10.2}, "sites": [["Tl", "4f", "1/3", "2/3", 0.0603], ["Hf", "2b", 0, 0, 0], ["Si", "6h", 0.3871, 0.1314, 0.25], ["O", "6h", 0.4909, 0.4001, 0.25], ["O", "12i", 0.0264, 0.7723, 0.6168]], "relaxed_in": "r²SCAN", "starting_structure": "a guess, made by putting other elements into another crystal's structure, and relaxing or resizing it with learned potentials"}, "values": {"sites": {"Tl": {"Vzz_1e21_V_per_m2": 9.37, "asymmetry": 0.0}, "Hf": {"Vzz_1e21_V_per_m2": -4.48, "asymmetry": 0.0, "isotope": "177Hf", "quadrupole_coupling_size_MHz": 365, "highest_NQR_line_MHz": 78.2}, "Si": {"Vzz_1e21_V_per_m2": 3.13, "asymmetry": 0.84}, "O1": {"Vzz_1e21_V_per_m2": 7.66, "asymmetry": 0.38, "Vzz_axis": "at right angles to c", "isotope": "17O", "quadrupole_coupling_size_MHz": 4.74, "highest_NQR_line_MHz": 1.38}, "O2": {"Vzz_1e21_V_per_m2": 4.8, "asymmetry": 0.13, "Vzz_axis": "towards a neighbouring Si", "isotope": "17O", "quadrupole_coupling_size_MHz": 2.97, "highest_NQR_line_MHz": 0.888}}}, "ground_state": {"method": "r²SCAN", "program": "dft", "energy_above_hull_meV_per_atom": 0, "magnetic_order": "none"}, "notes_on_the_results": {"notes": ["By Löwdin's projections, O1's p orbital along the axis of Vzz holds 1.59 electrons, and the two across it 1.79 each on average; O2's p orbital along the axis of Vzz holds 1.63 electrons, and the two across it 1.75 each on average. These counts move charge from anions to cations, so they compare only between sites with like neighbours, and to about 0.03 electron. In our tests such counts followed large changes of a gradient, but not always those of about 10%.", "Where the asymmetry is near 1, Vzz's sign and axis say little."]}, "run_times": {"this_property": ["r²SCAN single point with electric field gradients (30 atoms, 108 k-points): 5 s on 16 vCPUs (AMD EPYC).", "r²SCAN single point (30 atoms, 108 k-points): 7 s on 16 vCPUs (AMD EPYC).", "Together these used 3.2 vCPU-minutes."]}}